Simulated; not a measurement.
{"formula": "SrNi2Pt", "space_group": "R-3m", "property": "relaxed structure and formation energy", "method": {"name": "r²SCAN", "program": "dft", "known_error": "On alloys and other crystals with few anions or none in our tests, it missed measured formation enthalpies by 0.05 eV per atom and volumes by 1.5% on average. Its competing phases and elements may have used any of our builds. Put on one zero, their energies agreed within 0.13 meV per atom in nine of ten, but about one magnetic run in fifty ended in another state."}, "notes": ["A learned potential took the relaxation's first steps, and DFT finished it. No distortion of lower symmetry was looked for, except any that an order of spins or orbitals brings, so the crystal may be unstable against one.", "The values with spin–orbit coupling rest on a further run, with no atom moved. All the others leave it out.", "The hull is built from a list of measured and predicted phases of these elements, in the same method. Most of those were relaxed by a learned potential and then loosely by DFT, which in a few left the potential's cell as it was.", "In our tests the cohesive energies of 22 transition metals missed by 0.4 eV per atom on average, and a compound carries its elements' errors in proportion.", "The states at the Fermi level are averaged over about 0.1 eV.", "The formation energy is relative to fcc Sr (ferromagnetic in r²SCAN, unlike the real metal; the moments lower that metal by about 8 meV per Sr atom), ferromagnetic fcc Ni and fcc Pt.", "Our list of phases has no other structure of this formula, so none was compared."], "structure": {"cell": {"a": 4.215, "c": 15.156}, "sites": [["Sr", "3a", 0, 0, 0], ["Ni", "6c", 0, 0, 0.1847], ["Pt", "3b", 0, 0, 0.5]], "relaxed_in": "r²SCAN", "before_relaxation": {"source": "a calculated one from the Alexandria database", "space_group": "R-3m", "cell": {"a": 4.262, "c": 15.253}, "sites": [["Sr", "3a", 0, 0, 0], ["Ni", "6c", 0, 0, 0.1859], ["Pt", "3b", 0, 0, 0.5]]}}, "values": {"formation_energy_eV_per_atom": -0.337, "energy_above_hull_meV_per_atom": 114, "cohesive_energy_eV_per_atom": 4.53, "band_gap_eV": 0.0, "states_at_fermi_level_per_eV_per_atom": 0.64, "unenhanced_sommerfeld_coefficient_mJ_per_K2_per_mol_of_atoms": 1.5, "density_g_per_cm3": 8.55, "volume_Å3_per_atom": 19.43, "magnetic_order": "none", "formation_energy_with_spin_orbit_eV_per_atom": -0.334, "band_gap_with_spin_orbit_eV": 0.0, "states_at_fermi_level_with_spin_orbit_per_eV_per_atom": 0.62, "dimensions_of_bonding": 3, "is_polar": false, "nearest_neighbours_Å": {"Ni–Pt": 2.45, "Sr–Ni": 2.8}, "neighbours": {"Sr": "8 Ni (2 at 2.80 and 6 at 3.32 Å, the nearest two 180° apart) and 6 Pt at 3.51 Å", "Ni": "3 Pt at 2.45 Å, 3 Ni at 2.49 Å and 4 Sr (1 at 2.80 and 3 at 3.32 Å)", "Pt": "6 Ni at 2.45 Å and 6 Sr at 3.51 Å [distorted icosahedron]"}, "lowest_mixture_of_other_formulas": [{"formula": "SrPt", "space_group": "P6_3/mmc", "share_of_atoms": 0.5, "formation_energy_eV_per_atom": -0.902, "structure_is_by_analogy": true}, {"formula": "Ni", "share_of_atoms": 0.5}], "energy_above_that_mixture_meV_per_atom": 114}, "notes_on_the_results": {"notes": ["No lower state came from starting with parallel or opposed spins. The first, coarse run had moments, which died in the relaxation."]}, "run_times": {"relaxation_and_ground_state": ["The learned potential PET-OMat, first guess at the structure, which DFT may not use (4 atoms): 13 s on 4 vCPUs (AMD EPYC).", "r²SCAN single point, 9 runs: from 5 s (4 atoms, 500 k-points, light settings) to 24 s (8 atoms, 392 k-points, spin-polarised, light settings) on 4 vCPUs (Intel Xeon), summing to 1.8 min.", "r²SCAN single point, 2 runs (8 atoms, 392 k-points, spin-polarised, light settings): 13 to 15 s each on 16 vCPUs.", "r²SCAN relaxation, 3 runs (4 atoms): from 11 s (3,125 k-points, 4 steps) to 13 s (675 k-points, spin-polarised, 5 steps) on 16 vCPUs (Intel Xeon), summing to 37 s.", "r²SCAN single point with band energies (4 atoms, 675 k-points, bands at 317 k-points): 22 s on 4 vCPUs (Intel Xeon).", "r²SCAN single point with density of states (4 atoms, 1,960 k-points): 15 s on 4 vCPUs (Intel Xeon).", "r²SCAN+SOC single point with density of states (4 atoms, 1,960 k-points): 17 s on 16 vCPUs (Intel Xeon).", "Together these used 32 vCPU-minutes."]}}